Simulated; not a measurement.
{"formula": "TiTa3N4", "space_group": "Pm-3m", "property": "dilute substitutional solute", "of": {"solute": "Cu"}, "method": {"name": "r²SCAN supercell, relaxed in a fixed cell and corrected for its strain", "program": "dft", "known_error": "In pure non-magnetic metals, plain r²SCAN missed 22 measured heats of solution by 0.13 eV on average and up to 0.5, 32 changes of volume by 0.6 Å³ and up to 3.8, with transition metals' the worst, and 18 bindings with a vacancy by 0.07 eV and up to 0.2, and all three heats at saturation were 0.3 to 0.7 eV too high; no compound was checked."}, "notes": ["One atom of Cu took the place of one of Ta or Ti or N in a supercell of 72 atoms that repeats every 9.8 Å, and the atoms were relaxed in the fixed cell. Each of four unlike sites was calculated.", "No site between the atoms was calculated. Each relaxation kept its starting symmetry, so a lower form with less would have been missed. Zero-point motion and the entropy of vibrations are left out.", "An element's sites are numbered in the order in which the structure lists them.", "The values leave out spin–orbit coupling."], "values": {"heat_of_solution_from_its_element_eV": null, "heat_of_solution_at_saturation_eV": null, "change_of_volume_Å3_per_solute_atom": null}, "structure": {"cell": {"a": 4.361}, "sites": [["Ti", "1a", 0, 0, 0], ["Ta", "3c", 0, 0.5, 0.5], ["N", "1b", 0.5, 0.5, 0.5], ["N", "3d", 0.5, 0, 0]], "relaxed_in": "r²SCAN", "starting_structure": "an ordered model of a disordered alloy, made by putting other elements into a structure from the Materials Project or the Crystallography Open Database and relaxing it with the learned potential PET-OMat"}, "ground_state": {"method": "r²SCAN", "program": "dft", "energy_above_hull_meV_per_atom": 265, "magnetic_order": "none"}, "notes_on_the_results": {"notes": ["With the Cu on Ta, a check fails. The crystal itself has a lower form, into which the defect lets it relax. With the atom put back, the supercell of 72 atoms relaxes to 19 meV per atom under the crystal, or 1.38 eV in all. There N has moved furthest, by 0.22 Å, and to within 0.1 Å the space group is P-1. So the numbers below are only as calculated, and none counts as a value.", "Its heat of solution on Ta is 0.15 eV, counted from fcc Cu (space group Fm-3m). That is for the growth of the host that favours the solute most, with a chemical potential, counted from the element at 0 K, of −1.56 eV for Ta, in equilibrium with solid TiN from the Materials Project and solid TiTa₉N₁₂ from our own calculations. It would be 1.21 eV on Ti, 2.99 eV on N2 and 3.01 eV on N1, in the growth that favours each. So those differences aren't site preferences. In a growth in which the host is poorest in Ta, the Cu prefers the site of Ta to that of Ti by 1.06 eV. In a growth in which the host is poorest in Ti, the Cu prefers the site of Ta to that of Ti by 1.06 eV. In a growth in which the host is poorest in N, the Cu prefers the site of Ta to that of Ti by 1.06 eV. None of the compounds of Cu that were calculated would form first in that growth, so the heat at saturation is the same. The higher that is, the less dissolves. The host lies 265 meV per atom above its competing phases, which set the chemical potentials. Its own atoms' are on average that much higher, and one element's may be several times that, which would shift the heats.", "Relaxing moves the nearest atoms: 6 N by 0.04 Å outwards on average. By the cell's stress and the host's bulk modulus, each atom of Cu would shrink the crystal by 1.1 Å³, or 11% of a mean atom's volume. The Cu has next to no moment.", "With the Cu on Ti, a check fails. The crystal itself has a lower form, into which the defect lets it relax. With the atom put back, the supercell of 72 atoms relaxes to 21 meV per atom under the crystal, or 1.54 eV in all. There N has moved furthest, by 0.27 Å, and to within 0.1 Å the space group is R-3. With the Cu on N2, a check fails. The crystal itself has a lower form, into which the defect lets it relax. With the atom put back, the supercell of 72 atoms relaxes to 20 meV per atom under the crystal, or 1.43 eV in all. There N has moved furthest, by 0.25 Å, and to within 0.1 Å the space group is P-1. With the Cu on N1, a check fails. The crystal itself has a lower form, into which the defect lets it relax. With the atom put back, the supercell of 72 atoms relaxes to 21 meV per atom under the crystal, or 1.54 eV in all. There N has moved furthest, by 0.27 Å, and to within 0.1 Å the space group is R-3. The electrons or holes that it frees crowd the bands of so small a supercell, which can make its energy far too high. That bears on no value, but does on any figure above for that site or pair."]}, "run_times": {"this_property": ["Choice of a supercell: 2 s on 16 vCPUs (AMD EPYC).", "r²SCAN single point (8 atoms, 1,944 k-points): 55 s on 4 vCPUs (AMD EPYC 9R45).", "r²SCAN single point, 14 runs: from 21 s (8 atoms, 1,944 k-points) to 3.5 min (72 atoms, 6×6×6 k-mesh) on 16 vCPUs (AMD EPYC), summing to 23 min.", "r²SCAN relaxation in a fixed cell, 8 runs (72 atoms, 3×3×3 k-mesh): from 27 s (7 steps) to 1.8 min (14 steps) on 16 vCPUs (AMD EPYC), summing to 8.2 min.", "Together these used 8.3 vCPU-hours.", "Its runs, timed or not, include those on the perfect crystal, but not any shared ones behind its elements' energies and its competing phases."]}}